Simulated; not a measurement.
{"formula": "Li3CoMn2O6", "space_group": "C2", "property": "effective masses", "method": {"name": "r²SCAN+U without spin–orbit coupling or phonons, as the bare bands' conductivity masses, averaged over each edge's carriers at 300 K", "program": "The DFT code and BoltzTraP2 26.3.1"}, "notes": ["A carrier's mass is the harmonic mean over directions.", "The distance to the next band is the least at one k-point, among the states within 0.1 eV of the edge.", "The moments are held in their order, which a real crystal may have lost at 300 K. Another order, even of nearly the same energy, can halve or double a heavy mass.", "Values are capped at 50 mₑ. A heavier mass is only rough, and the interpolation's noise can make it far too light.", "These masses can depend strongly on the U, and with the same U two codes differed by a quarter in one of our tests. Real carriers in such a crystal may hop as small polarons, which are left out.", "The remaining notes are on the crystal's structure and ground state.", "In our tests on oxides, the gap in r²SCAN with a U missed measured ones by 0.5 eV on average, and was about as often too wide as too narrow.", "r²SCAN+U can choose the wrong magnetic order, or give one to a crystal that really has none."], "caution": "Some of these results are doubtful; see the notes after them.", "structure": {"cell": {"a": 5.184, "b": 8.634, "c": 5.141, "beta": 111.93}, "sites": [["Li", "2a", 0, 0, 0], ["Li", "2a", 0, 0.3307, 0], ["Li", "2a", 0, 0.6684, 0], ["Co", "2b", 0, 0.4992, 0.5], ["Mn", "2b", 0, 0.1708, 0.5], ["Mn", "2b", 0, 0.8381, 0.5], ["O", "4c", 0.2213, 0.005, 0.7291], ["O", "4c", 0.2327, 0.3215, 0.7418], ["O", "4c", 0.2407, 0.1767, 0.2881]], "relaxed_in": "r²SCAN+U (U = 2.3 eV on Co and 1.7 eV on Mn)", "starting_structure": "a calculated one from the Materials Project"}, "values": {"electron_mass_mₑ": 10, "electron_masses_by_direction_mₑ": {"at 7° from a": 4.6, "at 7° from the normal to the ab plane": 22, "along b": 30}, "electron_density_of_states_mass_mₑ": 8.8, "effective_density_of_conduction_states_at_300_K_per_cm3": 6.6e+20, "distance_to_the_next_conduction_band_of_its_spin_eV": 0.2, "hole_mass_mₑ": 7.3, "hole_masses_by_direction_mₑ": {"along [10−1]": 2.8, "at 2° from [101]": 22, "along b": "over 50"}, "hole_density_of_states_mass_mₑ": 14, "effective_density_of_valence_states_at_300_K_per_cm3": 1.3e+21, "distance_to_the_next_valence_band_of_its_spin_eV": 0.41}, "ground_state": {"method": "r²SCAN+U", "program": "dft", "energy_above_hull_meV_per_atom": 26, "magnetic_order": "antiferromagnetic"}, "notes_on_the_results": {"notes": ["Holes: 2.76 mₑ along [10−1], 21.8 at 2° from [101] and 380 along b, with a harmonic mean of 7.30. Their density-of-states mass, with all bands and valleys, is 13.7 mₑ. At the edge's own wavevector, the next band of its spin lies 0.71 eV lower. Among the states within 0.1 eV of the edge, that vertical distance falls to about 0.41 eV.", "The gap of these bands, 1.38 eV, is well under HSE06's, 2.68, but HSE06 can overstate the gaps of such compounds, so either may be the nearer.", "The magnetic cell is twice as large as the crystal's primitive cell. That folds the bands, so the next band can be the same one, brought from another wavevector."], "on_the_method": {"known_error": "We have no test on magnets or on bands as narrow as its electrons' and holes', whose masses depend strongly on the functional and the U, and whose real carriers often hop as small polarons."}}, "run_times": {"this_property": ["r²SCAN+U single point with band energies, 5 runs (24 atoms, 180 k-points, spin-polarised): from 57 s (bands at 1 k-point) to 3.4 min (bands at 320 k-points) on 16 vCPUs (Intel Xeon), summing to 11 min.", "BoltzTraP2, band interpolation and Boltzmann transport (24 atoms, 10 bands, 338 irreducible k-points): 5 s on 4 vCPUs (AMD EPYC).", "Together these used 2.9 vCPU-hours."]}}